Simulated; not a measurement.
{"formula": "Ta3W4", "space_group": "I4/mmm", "property": "relaxed structure and formation energy", "method": {"name": "r²SCAN", "program": "dft", "known_error": "On alloys and other crystals with few anions or none in our tests, it missed measured formation enthalpies by 0.05 eV per atom and volumes by 1.5% on average. Its competing phases and elements may have used any of our builds. Put on one zero, their energies agreed within 0.13 meV per atom in nine of ten, but about one magnetic run in fifty ended in another state."}, "notes": ["A learned potential took the relaxation's first steps, and DFT finished it. No distortion of lower symmetry was looked for, except any that an order of spins or orbitals brings, so the crystal may be unstable against one.", "The values with spin–orbit coupling rest on a further run, with no atom moved. All the others leave it out.", "The hull is built from a list of measured and predicted phases of these elements, in the same method. Most of those were relaxed by a learned potential and then loosely by DFT, which in a few left the potential's cell as it was.", "In our tests the cohesive energies of 22 transition metals missed by 0.4 eV per atom on average, and a compound carries its elements' errors in proportion.", "The states at the Fermi level are averaged over about 0.1 eV.", "A label such as Ta1 counts that element's sites, in the structure's order.", "The formation energy is relative to bcc Ta and bcc W.", "Our list of phases has no other structure of this formula, so none was compared."], "values": {"formation_energy_eV_per_atom": -0.097, "energy_above_hull_meV_per_atom": 17, "cohesive_energy_eV_per_atom": 8.06, "band_gap_eV": 0.0, "states_at_fermi_level_per_eV_per_atom": 0.51, "unenhanced_sommerfeld_coefficient_mJ_per_K2_per_mol_of_atoms": 1.2, "density_g_per_cm3": 18.19, "volume_Å3_per_atom": 16.67, "magnetic_order": "none", "formation_energy_with_spin_orbit_eV_per_atom": -0.094, "band_gap_with_spin_orbit_eV": 0.0, "states_at_fermi_level_with_spin_orbit_per_eV_per_atom": 0.57, "dimensions_of_bonding": 3, "is_polar": false, "nearest_neighbours_Å": {"W–W": 2.74, "Ta–W": 2.8}, "neighbours": {"Ta1": "10 W (8 at 2.80 and 2 at 3.18 Å) and 4 Ta at 3.20 Å", "Ta2": "6 W (4 at 2.80, 1 at 3.18 and 1 at 3.37 Å) and 8 Ta (4 at 2.85 and 4 at 3.20 Å)", "W1": "8 W (4 at 2.74 and 4 at 3.20 Å) and 6 Ta (4 at 2.80, 1 at 3.18 and 1 at 3.37 Å)", "W2": "9 W (4 at 2.74, 4 at 3.20 and 1 at 3.29 Å) and 5 Ta (4 at 2.80 and 1 at 3.18 Å)"}, "lowest_mixture_of_other_formulas": [{"formula": "Ta4W5", "space_group": "P-3m1", "share_of_atoms": 0.643, "formation_energy_eV_per_atom": -0.113, "structure_is_by_analogy": true}, {"formula": "Ta2W3", "space_group": "I4/mmm", "share_of_atoms": 0.357, "formation_energy_eV_per_atom": -0.117, "structure_is_from": "our own calculations"}], "energy_above_that_mixture_meV_per_atom": 17}, "structure": {"cell": {"a": 3.203, "c": 22.752}, "sites": [["Ta", "2a", 0, 0, 0], ["Ta", "4e", 0, 0, 0.2879], ["W", "4e", 0, 0, 0.1399], ["W", "4e", 0, 0, 0.4277]], "relaxed_in": "r²SCAN", "before_relaxation": {"source": "a calculated one from the Alexandria database", "space_group": "I4/mmm", "cell": {"a": 3.22, "c": 22.866}, "sites": [["Ta", "2a", 0, 0, 0], ["Ta", "4e", 0, 0, 0.2878], ["W", "4e", 0, 0, 0.14], ["W", "4e", 0, 0, 0.4278]]}}, "notes_on_the_results": {"notes": ["The relaxed crystal is itself among the listed phases, one from Alexandria.", "No lower state came from starting with parallel spins."]}, "run_times": {"relaxation_and_ground_state": ["The learned potential PET-MAD, first guess at the structure, which DFT may not use (7 atoms): 10 s on 4 vCPUs (AMD EPYC).", "r²SCAN single point, 5 runs (7 atoms): from 3 s (256 k-points, light settings) to 20 s (256 k-points, spin-polarised, light settings) on 4 vCPUs, summing to 51 s.", "r²SCAN relaxation (7 atoms, 324 k-points, 6 steps): 8 s on 4 vCPUs (Intel Xeon 6975P-C).", "r²SCAN single point with band energies (7 atoms, 400 k-points, bands at 157 k-points): 27 s on 4 vCPUs (AMD EPYC 7R43).", "r²SCAN single point with density of states (7 atoms, 243 k-points, 1,944-point k-mesh for the density of states): 23 s on 4 vCPUs (Intel Xeon Platinum 8375C).", "r²SCAN+SOC single point with density of states (7 atoms, 243 k-points, 1,944-point k-mesh for the density of states): 57 s on 4 vCPUs (Intel Xeon Platinum 8259CL).", "Together these used 12 vCPU-minutes."]}}